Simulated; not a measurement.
{"fragment": "MoCp", "formula": "MoC5H5", "covered_by": "O*, 12 in the cell, or 10.7 a nm²", "abbreviations": {"Cp": "cyclopentadienyl, C5H5"}, "face": "Mo(110)", "about": "Part of a network of reactions for the thermal atomic layer deposition of Mo on itself. The slab was cut from the crystal at rev-vdW-DF2's lattice (a = 3.149 Å), and is 6.7 Å thick, with its lowest 50% of atoms held. In rev-vdW-DF2's tests of this slab with Cl, CO and an adatom, a finer k-mesh than the energies' moved an energy of adsorption by up to 0.03 eV (1.5%), a wider cell (where the site was the same) by 0.02 eV (0.8%), and more held layers by 0.02 eV (0.9%), where the percentages are of those energies' mean size. ", "method": "Plane-wave PAW DFT in our DFT code. rev-vdW-DF2 made the structures and vibrations, from starts that learned potentials proposed, and r²SCAN+rVV10, optB88-vdW and RPBE are single points on those structures. optB88-vdW is close kin to rev-vdW-DF2, so their agreement shows little. RPBE has no dispersion, so it binds large fragments too weakly, to the slab and to each other. A star marks what is adsorbed. Energies are electronic, with no zero-point energy unless they say so. PET-MAD ran with D3 dispersion. The slab is Mo64, with its lowest 32 atoms held, in a cell of 1.12 nm² by 25 Å, with a dipole correction. Its k-mesh is 2×2 shifted for structures and 3×3 for energies, which are extrapolated from a Gaussian smearing of 0.2 eV. Each energy had a search for lower electronic states. rev-vdW-DF2's also tested for a magnet, and the other methods have spin only where it found one. In a bond or a structure the slab's atoms are marked (s) and the layer's (l), and z is from the slab's highest atom under the layer alone. Atoms count as bonded within 1.22 times the sum of their covalent radii plus 0.1 Å, and hollows of different stacking aren't told apart. Wavenumbers are with the slab held still, so by the reduced mass the stretch of a bond to one of its atoms is too low, by up to about half where that atom is much the lighter. The layer is held still too, so the stretch of a heavy atom's bond to one of its light atoms can be several times too low. The layer's copies are spectators, and whatever the equation names is added to them. Every structure has that same count, which stay whole on the slab but are arranged anew, and its energy is taken against the layer alone, as its own search arranged it, which needn't be the lowest way. What is added can squeeze the spectators into the rest of a small cell, which can cost more than on a wide face at this coverage. Only a metal atom that is added, bare or in a complex, may bond to spectators, and not if one of its ligands is their like. Any other bond to one counts as another species, and so as another step. Whether such a layer would form, or last at a process's temperature, isn't tested here.", "the_layer_alone_in_rev-vdW-DF2": {"copies_by_their_bonds": {"O to 3 Mo": 11, "O to 4 Mo": 1}}, "known_errors": ["Against 9 binding energies of H, O and small molecules on Ru, Rh and Ir, derived from measurements, the mean absolute error was 0.33 eV (29% of the mean size) in rev-vdW-DF2, 0.49 (43%) in r²SCAN+rVV10, 0.33 (29%) in optB88-vdW and 0.29 (25%) in RPBE. In rev-vdW-DF2, all of them were too strong. RPBE's error is mostly that of NH₃ and two alkanes, which it binds too weakly or not at all. In rev-vdW-DF2, 7 differences between them of over 0.2 eV (0.61 on average) were 25% off, and 100% had the right sign. So rev-vdW-DF2 missed our pass mark (0.2 eV and 25%, with differences under 50% off and 85% right in sign). Trends between faces are barely tested. No measured case had a halogen, a precursor or a large ligand, or was on Mo or a compound.", "In all 26 whole reactions that were checked against tabulated enthalpies (of metal halides, carbonyls and RuO₄), all four methods put the way from the gaseous precursor to the film too far uphill, by a mean 1.6 to 1.9 eV a molecule (47% to 57% of the mean size). Their spread doesn't show this error, and how it's shared among the steps is unknown.", "That check is of clean faces. Among spectators only two values were checked, water's binding among O on Ru and CO's barrier to burning among O on Rh (with 0.44 of a layer, against the measured 0.5), and the mean absolute error was 0.18 eV (20% of the mean size) in rev-vdW-DF2, 0.33 (37%) in r²SCAN+rVV10, 0.18 (21%) in optB88-vdW and 0.27 (30%) in RPBE. These are too few for a pass.", "A lower arrangement may exist. A fragment that is no step's reactant has seldom had such a start.", "Of 161 random states and tops on covered faces, a search twice as long from another seed found one lower by over 0.1 eV for 29 (18%), by 1.12 eV at most, and only a higher one for 25. It found one for 1 of the 2 that had none.", "In 14 random cases with no spin in the narrower cells, VASP's r²SCAN+rVV10 gave the saddles' heights over their two ends within 0.008 eV of this program's on average (1.0% of their mean size), and 0.04 eV at worst."], "search": "The learned potential PET-MAD relaxed 72 starts, and then 32 changes to the lowest. One more had DFT's state on the clean face, held while the spectators settled. Some were set aside, as it bonded to a spectator (1 start). Another learned potential relaxed the lowest again. DFT relaxed 6 of the proposed structures.", "reaction": "Mo(solid) + 5 CH4(g) → Mo(Cp)* + 7.5 H2(g)", "its_energy_eV": {"covered": {"rev-vdW-DF2": 4.83, "r²SCAN+rVV10": 5.47, "optB88-vdW": 4.74, "RPBE": 6.28, "range": "1.54 eV, 29% of their mean size (0.73 eV without RPBE)", "signs": "agree"}, "clean": {"rev-vdW-DF2": 4.66, "r²SCAN+rVV10": 5.26, "optB88-vdW": 4.72, "RPBE": 6.44}}, "rise_from_the_clean_face_eV": {"rev-vdW-DF2": 0.17, "r²SCAN+rVV10": 0.21, "optB88-vdW": 0.02, "RPBE": -0.16, "range": "0.37 eV, 264% of their mean size (0.19 eV without RPBE)", "signs": "differ, but only by RPBE's"}, "in_rev-vdW-DF2": {"bonded": "Mo to 4 Mo; Mo to a spectator's O", "bonded_on_the_clean_face": "Mo to 4 Mo; C to 1 Mo; C to 2 Mo (×4)", "bonds_to_the_slab_Å": {"Mo1–Mo(s)": [2.55, 2.61, 2.86, 2.87]}, "own_bonds_Å": {"Mo1–C2": 2.37, "Mo1–C4": 2.33, "C2–C4": 1.43, "Mo1–C6": 2.32, "C4–C6": 1.43, "Mo1–C8": 2.33, "C6–C8": 1.43, "Mo1–C10": 2.37, "C2–C10": 1.42, "C8–C10": 1.42}, "bader_charge_e": 0.67, "bader_charges_e": {"Mo1": 0.86, "C2": -0.12, "C4": -0.13, "C6": -0.14, "C8": -0.14, "C10": -0.11}, "work_function_eV": {"the_layer_alone": 5.94, "with_it": 5.03}, "wavenumbers_cm-1": "45 72 94 128 159 206 319 325 358 581 584 797 814 819 822 834 887 912 995 998 1045 1050 1108 1243 1341 1349 1407 1412 3129 3137 3145 3151 3173", "to_the_nearest_spectators_Å": ["Mo1–O(l) 2.02", "H3–O(l) 2.98", "H3–O(l) 3.37"], "structure_Å": "Mo1 0.00 0.00 1.83; C2 -0.61 -1.71 3.35; H3 -0.73 -2.75 3.05; C4 0.60 -1.09 3.80; H5 1.57 -1.57 3.87; C6 0.30 0.27 4.11; H7 1.02 1.01 4.45; C8 -1.08 0.50 3.83; H9 -1.61 1.44 3.93; C10 -1.64 -0.73 3.38; H11 -2.68 -0.88 3.08; Mo(s) 1.64 -1.27 -0.14; Mo(s) 0.70 1.33 -0.31; Mo(s) -1.08 -1.35 -0.05; Mo(s) -1.94 1.19 0.08; O(l) 1.86 0.42 1.15; O(l) -1.67 -4.76 1.06; O(l) 1.08 -4.78 1.07"}, "notes": ["Mo(Cp)* is bound differently on the clean face (Mo to 4 Mo; C to 1 Mo; C to 2 Mo (×4)), so the two faces' values are of unlike states."], "doubts": ["Some of these results are doubtful; see the notes after them."], "notes_on_the_results": {"doubts": ["Mo(Cp)* on the clean face has a ring that lies on the slab, and holds its Mo by only one carbon, so it's well on the way to splitting."]}, "run_times": ["a search for a fragment's layers with the learned potential PET-MAD (89 atoms): 1,288 s on 16 vCPUs (AMD EPYC).", "anneals by molecular dynamics, and relaxations with a learned potential, and not DFT (76 atoms): 125 s on one shared H100.", "relaxations with a learned potential, and not DFT, 2 runs (76 to 87 atoms): 2 s each on one shared H100.", "rev-vdW-DF2 relaxation of a slab in our DFT code, 11 runs (76 to 87 atoms): 40 to 632 s each on 16 vCPUs (AMD EPYC, Intel Xeon).", "rev-vdW-DF2 single point on a slab in our DFT code, with a search for lower electronic states, 4 runs (76 to 87 atoms): 20 to 1,475 s each on 16 vCPUs (AMD EPYC, Intel Xeon).", "a search for a fragment's poses with the learned potential PET-MAD (75 atoms): 452 s on 16 vCPUs (AMD EPYC).", "a search for a fragment's poses among spectators with the learned potential PET-MAD (87 atoms): 300 s on 16 vCPUs (Intel Xeon).", "a search for spectators' places around a held fragment with the learned potential PET-MAD (87 atoms): 117 s on 16 vCPUs (AMD EPYC).", "r²SCAN+rVV10 single point on a slab in our DFT code, with a search for lower electronic states, 2 runs (76 to 87 atoms): 150 to 196 s each on 16 vCPUs (AMD EPYC).", "optB88-vdW single point on a slab in our DFT code, with a search for lower electronic states, 2 runs (76 to 87 atoms): 68 to 189 s each on 16 vCPUs (AMD EPYC, Intel Xeon).", "RPBE single point on a slab in our DFT code, with a search for lower electronic states, 2 runs (76 to 87 atoms): 35 to 49 s each on 16 vCPUs (AMD EPYC).", "rev-vdW-DF2 force constants of an adsorbate by finite differences in our DFT code, 2 runs (87 atoms): 677 to 685 s each on 16 vCPUs (AMD EPYC, Intel Xeon)."]}